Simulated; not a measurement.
{"formula": "LiCuPa2Se6", "space_group": "P1", "property": "orbital make-up of the electronic states", "method": {"name": "r²SCAN+rVV10, with Löwdin's projections of the states", "program": "our DFT code", "known_error": "In our tests on 61 crystals, our DFT code and VASP agreed within 0.05 eV on a centre and 1 point on a share nine times in ten, but another choice of orbitals often changes a share by 10 to 60% of itself, and typically moves a centre by 0.1 eV, or by 0.3 for an early metal's d and 0.7 for a metal's p."}, "notes": ["Our DFT code projects the states on free atoms' orbitals, made orthogonal by Löwdin's method, and our own script averages over energy, so counts and shares are approximate.", "A shell's centre is the mean energy of the middle 80% of its filled states, over all its element's atoms, and its marks are the means around their 10% and 90% points. Its count includes its share of the bonds, so a formally empty shell has one too.", "Energies are from the valence-band top, and states are counted down to −12 eV, or −17 for Pa 6d and Se 4p. A shell may have gaps between its marks, so its centre is a mean and needn't be a level. Weight in a distant band can pull a mark far out, and the centre too.", "In reality the 5f states of Pa are much changed by spin–orbit coupling and by correlation, which are left out, so their figures are only a rough guide.", "The shares of the highest filled and the lowest empty state are means over any states that are degenerate with them. Those within 0.3 eV can differ, since a flatter band nearby can outweigh that state.", "The rest of the states lies in shells that aren't named, such as most elements' outer s, or in no orbital, as between the atoms. Most metals' empty p shells aren't projected on, so their neighbours' counts and shares take in part of that weight.", "The d shell of Pa is wide enough to take in part of the neighbours' states, so its weight in the filled states can be too high.", "These states are calculated without spin–orbit coupling, which would split Se 4p.", "The remaining notes are on the crystal's structure and ground state.", "Few compounds of Pa have been made, so a missing competing phase is likelier than usual.", "r²SCAN+rVV10 puts Cu's and Ag's filled d levels too high, so such a compound's gap is typically 0.6 to 1.1 eV too narrow, and can close.", "With spin–orbit coupling a gap in r²SCAN+rVV10 is usually too narrow, so it needn't be nearer the real one than the gap without."], "caution": "The crystal's structure or ground state is in some doubt; see the notes after the results.", "structure": {"cell": {"a": 6.806, "b": 6.831, "c": 7.576, "alpha": 62.6, "beta": 62.88, "gamma": 60.72}, "sites": [["Li", "1a", 0, 0, 0], ["Cu", "1a", 0.663, 0.581, 0.4097], ["Pa", "1a", 0.1637, 0.2026, 0.461], ["Pa", "1a", 0.6561, 0.7168, 0.9499], ["Se", "1a", 0.074, 0.7957, 0.7155], ["Se", "1a", 0.255, 0.616, 0.2177], ["Se", "1a", 0.3905, 0.1241, 0.7203], ["Se", "1a", 0.5716, -0.0273, 0.1936], ["Se", "1a", 0.7535, 0.4398, 0.7195], ["Se", "1a", 0.8976, 0.3095, 0.2143]], "relaxed_in": "r²SCAN+rVV10", "starting_structure": "a calculated one from the Alexandria database"}, "values": {"filled_shells": {"Cu 3d": {"electrons_per_atom": 9.7, "centre_eV": -1.73, "lower_mark_eV": -3.1, "upper_mark_eV": -0.5}, "Pa 6d": {"electrons_per_atom": 2.8, "centre_eV": null, "lower_mark_eV": null, "upper_mark_eV": -1.1}, "Pa 5f": {"electrons_per_atom": 1.7, "centre_eV": -1.21, "lower_mark_eV": -2.8, "upper_mark_eV": -0.4}, "Se 4p": {"electrons_per_atom": 4.4, "centre_eV": -1.99, "lower_mark_eV": -3.7, "upper_mark_eV": -0.5}}, "shares_within_0.3_eV_of_the_valence_band_top_percent": {"Se 4p": 64, "Cu 3d": 20, "Pa 5f": 10, "Pa 6d": 3, "the rest": 3}, "shares_within_0.3_eV_of_the_conduction_band_bottom_percent": {"Pa 5f": 94, "Pa 6d": 2, "Se 4p": 2, "the rest": 1}, "shares_of_the_highest_filled_state_percent": {"Se 4p": 63, "Cu 3d": 23, "Pa 5f": 10, "Pa 6d": 2, "the rest": 3}, "shares_of_the_lowest_empty_state_percent": {"Pa 5f": 95, "Cu 3d": 1, "the rest": 4}}, "ground_state": {"method": "r²SCAN+rVV10", "program": "our DFT code", "energy_above_hull_meV_per_atom": 91, "magnetic_order": "none"}, "notes_on_the_results": {"notes": ["Part of Pa 6d lies far down, among the s bands, which pull its lower mark down to −12.1 eV, and can pull its centre too, which comes out at −3.93 eV, so neither is given as a value.", "The remaining notes are on the crystal's structure and ground state.", "The crystal's relaxation moved far from the starting structure."]}, "run_times": {"this_property": ["Our DFT code, r²SCAN+rVV10 single point with density of states (10 atoms, 100 k-points, 990-point k-mesh for the density of states): 2.9 min on 16 vCPUs (Intel Xeon)."]}}